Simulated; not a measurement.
{"formula": "Fe3Sn", "space_group": "I4/mmm", "property": "orbital make-up of the electronic states", "method": {"name": "r²SCAN, with Löwdin's projections of the states", "program": "our DFT code", "known_error": "In our tests on 61 crystals, our DFT code and VASP agreed within 0.05 eV on a centre and 1 point on a share nine times in ten, but another choice of orbitals often changes a share by 10 to 60% of itself, and typically moves a centre by 0.1 eV, or by 0.3 for an early metal's d and 0.7 for a metal's p."}, "notes": ["Our DFT code projects the states on free atoms' orbitals, made orthogonal by Löwdin's method, and our own script averages over energy, so counts and shares are approximate.", "A shell's centre is the mean energy of the middle 80% of its filled states, over all its element's atoms, and its marks are the means around their 10% and 90% points. Its count includes its share of the bonds, so a formally empty shell has one too.", "Energies are from the Fermi level, and states are counted down to −12 eV, or −17 for Sn 5s and Sn 5p. A shell may have gaps between its marks, so its centre is a mean and needn't be a level. Weight in a distant band can pull a mark far out, and the centre too.", "Densities of states are of both spins, and are converged to about 5%, except beside narrow peaks and in dips. Those at the Fermi level are averaged over about 0.1 eV, so beside a steep edge they take in its tail.", "The rest of the states lies in shells that aren't named, such as most elements' outer s, or in no orbital, as between the atoms. Most metals' empty p shells aren't projected on, so their neighbours' counts and shares take in part of that weight.", "These states are calculated without spin–orbit coupling, which would split Sn 5p.", "The remaining notes are on the crystal's structure and ground state.", "r²SCAN puts the magnetic metals Cr, Fe and Co too low in energy beside many of their compounds, so one that has been made can seem unstable, most of all where that element is among its competing phases. r²SCAN puts grey tin, the reference for Sn, about 0.1 eV per atom too far below white tin, the metal (against the real difference in Mehl et al., arXiv:2010.07168). So a metal's formation energy can be about 0.1 eV too high for each Sn atom, as our fit to measured intermetallics also finds, with a wide scatter. That changes its energy above the hull only where elemental Sn is a competing phase.", "r²SCAN can give a metal moments that are too large, or that the real one lacks, and can choose the wrong order."], "values": {"filled_shells": {"Fe 3d": {"electrons_per_atom": 6.8, "centre_eV": -2.78, "lower_mark_eV": -4.6, "upper_mark_eV": -0.9}, "Sn 5s": {"electrons_per_atom": 1.4, "centre_eV": -8.93, "lower_mark_eV": -10.5, "upper_mark_eV": -4.1}, "Sn 5p": {"electrons_per_atom": 3.4, "centre_eV": -4.29, "lower_mark_eV": -6.6, "upper_mark_eV": -1.3}}, "states_at_the_fermi_level_per_eV_per_atom": 0.58, "mean_states_per_eV_per_atom_in_ranges_from_the_fermi_level": {"−1.5 to 0 eV": 0.79, "−0.3 to 0 eV": 0.54, "0 to 0.3 eV": 0.69, "0 to 1.5 eV": 0.78}, "shares_at_the_fermi_level_percent": {"Fe 3d": 78, "Sn 5p": 10, "Sn 5s": 2, "the rest": 9}, "states_at_the_fermi_level_per_eV_per_atom_of_its_element": {"Fe 3d": 0.61, "Sn 5s": 0.04, "Sn 5p": 0.24}}, "structure": {"cell": {"a": 3.99, "c": 6.988}, "sites": [["Fe", "2a", 0, 0, 0], ["Fe", "4d", 0, 0.5, 0.25], ["Sn", "2b", 0, 0, 0.5]], "relaxed_in": "r²SCAN", "starting_structure": "a calculated one from the Open Quantum Materials Database"}, "ground_state": {"method": "r²SCAN", "program": "our DFT code", "energy_above_hull_meV_per_atom": 119, "magnetic_order": "ferromagnetic"}, "notes_on_the_results": {"notes": ["Within 1.5 eV of the Fermi level the density of states, per eV and atom and averaged over about 0.1 eV, is highest (1.41) at the upper end of that range. Within 1.5 eV of the Fermi level it is lowest (0.53) at −0.10 eV.", "The remaining notes are on the crystal's structure and ground state.", "Another structure of this formula, a measured one (COD 1538363) in space group P6_3/mmc, lies 54 meV per atom below the crystal."]}, "run_times": {"this_property": ["Our DFT code, r²SCAN single point with density of states (4 atoms, 10×10×10 k-mesh, 19×19×19 k-mesh for the density of states, spin-polarised): 24 s on 16 vCPUs (Intel Xeon)."]}}